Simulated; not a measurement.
{"formula": "Cr3Ir", "space_group": "Pm-3n", "property": "the elastic constants, and the bulk, shear and Young's moduli, in a hybrid", "method": {"name": "small strains in a hybrid, starting from the crystal as relaxed in r²SCAN0", "program": "dft", "run_in": "r²SCAN0", "as_run": ["There are no reliable elastic constants in r²SCAN0. A cell loses over half of its gap, as it does where the electrons end in another state."], "in_general": "The crystal is strained slightly along each independent direction, in the hybrid that relaxed it and its own magnetic order. Each cell's atoms are relaxed on a coarse k-mesh, and r²SCAN's change of stress on a fine one corrects for that, except in a magnetic or correlated insulator, or where a strain nearly closes r²SCAN's gap. The moduli are Hill's means at 0 K. The DFT code relaxes the crystal and each strained cell's atoms, and gives the stresses. Our own scripts combine them and fit the constants."}, "caution": "Some of these results are doubtful; see the notes after them.", "structure": {"cell": {"a": 4.905}, "sites": [["Cr", "6c", 0.25, 0, 0.5], ["Ir", "2a", 0, 0, 0]], "relaxed_in": "r²SCAN0", "starting_structure": "a measured one from the Crystallography Open Database"}, "values": {"bulk_modulus_in_GPa": null, "shear_modulus_in_GPa": null, "Young's_modulus_in_GPa": null}, "notes_on_the_results": {"notes": ["There are no reliable elastic constants in r²SCAN0. A cell loses over half of its gap, as it does where the electrons end in another state.", "A linear fit to the stresses all the same gives, in GPa, C₁₁ = 241, C₁₂ = 79.0, C₄₄ = 48.7 (atoms relaxed under strains of about 1%, averaged over magnetic domains). Hill's mean of those gives a bulk modulus of 133 GPa and a shear modulus of 59.8 GPa. These numbers may be far off, and don't count as results."]}, "run_times": {"this_calculation": ["r²SCAN0 relaxation in a fixed cell for the elastic constants, 5 runs (8 atoms, 108 k-points, spin-polarised): from 5.5 min (4 steps) to 27 min (5 steps) on 16 vCPUs, summing to 93 min."]}}